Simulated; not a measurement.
{"formula": "W2Pd3Pt4", "space_group": "C2/m", "property": "plasma frequency and Fermi velocity", "method": {"name": "r²SCAN", "program": "The DFT code and BoltzTraP2 26.3.1", "known_error": "In our tests on 28 metals, its plasma frequencies missed the measured ones by 13% in the median and were mostly too high, most of all in the magnets Fe and FeSn, at 1.7 and 2.6 times the measured."}, "notes": ["BoltzTraP2 interpolated the bands from 3989 irreducible k-points. The sums over the Fermi surface are at 300 K, without spin–orbit coupling. The plasma frequency is Drude's, unscreened. All electrons are taken to have one mean free path λ, which isn't calculated. Correlations that make electrons heavier are left out."], "structure": {"cell": {"a": 8.739, "b": 3.897, "c": 8.321, "beta": 107.65}, "sites": [["W", "4i", 0.3304, 0, 0.7712], ["Pd", "2a", 0, 0, 0], ["Pd", "4i", 0.328, 0, 0.442], ["Pt", "4i", 0.001, 0, 0.3252], ["Pt", "4i", 0.3321, 0, 0.1083]], "relaxed_in": "r²SCAN", "starting_structure": "a calculated one from the Alexandria database"}, "values": {"plasma_frequency_eV": 3.64, "rms_fermi_velocity_1e5_m_per_s": 4.4, "resistivity_times_mean_free_path_1e-16_ohm_m2": 17.5, "lowest_plasma_frequency_eV": 2.99, "highest_plasma_frequency_eV": 4.01, "resistivity_times_mean_free_path_along_best_axis_1e-16_ohm_m2": 14.9, "resistivity_times_mean_free_path_along_worst_axis_1e-16_ohm_m2": 23.9}, "ground_state": {"method": "r²SCAN", "program": "dft", "energy_above_hull_meV_per_atom": 17, "magnetic_order": "none"}, "notes_on_the_results": {"notes": ["The plasma frequency is 4.01 eV at 12° from c, 3.84 along b and 2.99 at 12° from the normal to the bc plane, with a root mean square of 3.64. On their own k-mesh, these sums have 0.39 states per eV and atom at the Fermi level.", "The resistivity times λ is 14.9 × 10⁻¹⁶ Ω m² at 16° from c, 16.2 along b and 23.9 at 16° from the normal to the bc plane, with a harmonic mean of 17.5."]}, "run_times": {"this_property": ["r²SCAN single point with band energies, 10 runs (9 atoms, 320 k-points): from 13 s (bands at 164 k-points) to 25 s (bands at 997 k-points) on 16 vCPUs (AMD EPYC), summing to 3.4 min.", "BoltzTraP2, band interpolation and Boltzmann transport, 3 runs (9 atoms, 6 bands): from 4 s (164 irreducible k-points) to 11 s (1,214 irreducible k-points) on 4 vCPUs (AMD EPYC), summing to 20 s.", "BoltzTraP2, band interpolation and Boltzmann transport (9 atoms, 6 bands, 3,989 irreducible k-points): 1.7 min on 32 vCPUs (AMD EPYC).", "Together these used 1.8 vCPU-hours."]}}